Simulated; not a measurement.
{"formula": "Y3Rh2IrSn3", "space_group": "P-62m", "property": "relaxed structure and formation energy", "method": {"name": "r²SCAN", "program": "dft", "known_error": "On alloys and other crystals with few anions or none in our tests, it missed measured formation enthalpies by 0.05 eV per atom and volumes by 1.5% on average. Its competing phases and elements may have used any of our builds. Put on one zero, their energies agreed within 0.13 meV per atom in nine of ten, but about one magnetic run in fifty ended in another state."}, "notes": ["A learned potential took the relaxation's first steps, and DFT finished it. No distortion of lower symmetry was looked for, except any that an order of spins or orbitals brings, so the crystal may be unstable against one.", "The values with spin–orbit coupling rest on a further run, with no atom moved. All the others leave it out.", "The hull is built from a list of measured and predicted phases of these elements, in the same method. Most of those were relaxed by a learned potential and then loosely by DFT, which in a few left the potential's cell as it was.", "In our tests the cohesive energies of 22 transition metals missed by 0.4 eV per atom on average, and a compound carries its elements' errors in proportion.", "The states at the Fermi level are averaged over about 0.1 eV.", "The formation energy is relative to hcp Y (ferromagnetic in r²SCAN, unlike the real metal; the moments lower that metal by about 40 meV per Y atom), fcc Rh, fcc Ir and grey Sn.", "Our list of phases has no other structure of this formula, so none was compared.", "r²SCAN puts grey tin, the reference for Sn, about 0.1 eV per atom too far below white tin, the metal (against the real difference in Mehl et al., arXiv:2010.07168). So a metal's formation energy can be about 0.1 eV too high for each Sn atom, as our fit to measured intermetallics also finds, with a wide scatter. That changes its energy above the hull only where elemental Sn is a competing phase."], "structure": {"cell": {"a": 7.416, "c": 3.987}, "sites": [["Y", "3f", 0.4047, 0, 0], ["Rh", "2d", "1/3", "2/3", 0.5], ["Ir", "1a", 0, 0, 0], ["Sn", "3g", 0.742, 0, 0.5]], "relaxed_in": "r²SCAN", "before_relaxation": {"source": "a calculated one from the Open Quantum Materials Database", "space_group": "P-62m", "cell": {"a": 7.557, "c": 3.89}, "sites": [["Y", "3f", 0.4047, 0, 0], ["Rh", "2d", "1/3", "2/3", 0.5], ["Ir", "1a", 0, 0, 0], ["Sn", "3g", 0.7389, 0, 0.5]]}}, "values": {"formation_energy_eV_per_atom": -0.927, "energy_above_hull_meV_per_atom": 14, "cohesive_energy_eV_per_atom": 5.39, "band_gap_eV": 0.0, "states_at_fermi_level_per_eV_per_atom": 0.95, "unenhanced_sommerfeld_coefficient_mJ_per_K2_per_mol_of_atoms": 2.24, "density_g_per_cm3": 8.93, "volume_Å3_per_atom": 21.1, "magnetic_order": "none", "formation_energy_with_spin_orbit_eV_per_atom": -0.924, "band_gap_with_spin_orbit_eV": 0.0, "states_at_fermi_level_with_spin_orbit_per_eV_per_atom": 0.88, "dimensions_of_bonding": 3, "is_polar": false, "nearest_neighbours_Å": {"Ir–Sn": 2.76, "Rh–Sn": 2.79, "Y–Ir": 3.0}, "neighbours": {"Y": "1 Ir at 3.00 Å, 4 Rh at 3.01 Å and 6 Sn (2 at 3.20 and 4 at 3.30 Å)", "Rh": "3 Sn at 2.79 Å and 6 Y at 3.01 Å", "Ir": "6 Sn at 2.76 Å and 3 Y at 3.00 Å", "Sn": "2 Ir at 2.76 Å, 2 Rh at 2.79 Å, 6 Y (2 at 3.20 and 4 at 3.30 Å) and 2 Sn at 3.31 Å"}, "shortest_distances_of_other_pairs_Å": {"Y–Y": 3.9, "Rh–Rh": 3.99, "Ir–Ir": 3.99}, "lowest_mixture_of_other_formulas": [{"formula": "YRhSn", "space_group": "P-62m", "share_of_atoms": 0.5, "formation_energy_eV_per_atom": -0.951, "structure_is_from": "the Materials Project"}, {"formula": "Y3RhIr2Sn3", "space_group": "P-62m", "share_of_atoms": 0.5, "formation_energy_eV_per_atom": -0.932, "structure_is_from": "OQMD"}], "energy_above_that_mixture_meV_per_atom": 14}, "notes_on_the_results": {"notes": ["No lower state came from starting with parallel or opposed spins."]}, "run_times": {"relaxation_and_ground_state": ["The learned potential PET-MAD, first guess at the structure, which DFT may not use (9 atoms): 12 s on 4 vCPUs (AMD EPYC).", "r²SCAN single point, 15 runs: from 11 s (9 atoms, 324 k-points, light settings) to 38 s (18 atoms, 5×5×5 k-mesh, spin-polarised, light settings) on 4 vCPUs (AMD EPYC), summing to 5.6 min.", "r²SCAN single point, 2 runs (18 atoms, spin-polarised, light settings): 8 s (5×5×5 k-mesh) and 30 s (162 k-points) on 16 vCPUs (AMD EPYC).", "r²SCAN relaxation (9 atoms, 250 k-points, 5 steps): 26 s on 4 vCPUs (AMD EPYC).", "r²SCAN single point with band energies (9 atoms, 270 k-points, bands at 128 k-points): 11 s on 16 vCPUs (AMD EPYC).", "r²SCAN single point with density of states (9 atoms, 128 k-points, 1,024-point k-mesh for the density of states): 30 s on 4 vCPUs (AMD EPYC).", "r²SCAN+SOC single point with density of states (9 atoms, 128 k-points, 1,024-point k-mesh for the density of states): 28 s on 16 vCPUs (AMD EPYC).", "Together these used 47 vCPU-minutes."]}}